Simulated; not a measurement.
{"material": "amorphous SiO₂/largely crystalline HfO₂ with an oxide layer of 50% Dy and 50% Mg", "family": "dipole layers between amorphous silica and largely crystalline hafnia", "design": {"dopant": "Mg", "codopant": "Dy", "share": 50}, "added_cations_1e14_per_cm2": {"Dy": 3.63, "Mg": 3.63}, "method": "Learned potentials made this structure. NEP89 quenched the two films, and PET-MAD relaxed them, and then, with every mass set to 25 u, melted the middle of the stack at 5000 K, held it at 3200 K for 4.5 ps, cooled it to 1400 K in 9 ps and then to 100 K, and relaxed it. r²SCAN in our DFT code at 500 eV (PAW, Γ point, dipole correction) then relaxed it for up to 12 steps, towards 0.12 eV/Å. Atoms tagged 0 stayed where the potentials put them, and those tagged 2 moved as one body. The undoped stacks' and crystalline oxides' values were calculated beforehand in our DFT code, with the same PAW files. A threshold shift is the vacuum step of a blank, which is the same stack with a layer of HfO₂, less this stack's. The learned potential is poor for open 4f shells, so it melted Y in place of Dy, and only the DFT relaxation tells the two apart. There Dy is trivalent, with its 4f electrons held in the core, so their levels are left out of the gap.", "check_against_measurements": "This method missed its check: for six elements, differences between mean shifts were 0.32 V off, where 0.25 was allowed and predicting no change gives 0.44. That supports a large change's direction, and not its size. The other quantities are unchecked. Measured with Dy alone, in other stacks: about −0.25 V from a 1 nm cap, of which an unknown share reached the interface (Van Elshocht et al., Journal of Vacuum Science and Technology B 27, 209, 2009).", "limits": "There is no silicon channel, gate metal or fixed charge, and the layer was put at the interface by hand. The potentials have no explicit long-range electrostatics. PET-MAD's energies favour large dipoles more than r²SCAN's do, so it probably exaggerates differences between layers. The slab's free faces can set its gap. The melt's height is fixed by an assumed volume for each oxide, which the added thickness mostly repeats.", "note": "This is one small glass. Its step scatters from glass to glass by 0.6 to 1.2 V, depending on the layer, so only the mean of many is a prediction. A state's shares are as our DFT code divides it among the atoms, and another division would give other shares.", "caution": "Some of these results are doubtful; see the notes after them.", "zero_of_the_shifts": "The blank only adds HfO₂ to HfO₂, which should shift nothing, yet its vacuum step lies 0.26 ± 0.05 V from that of the stack with no layer, for an unknown cause. So the zero of these shifts is unsure by about that much, and those from the blank were mostly more negative than the measured ones.", "threshold_shift_of_all_cells_V": {"mean": -0.388, "standard_error": 0.078, "cells": 128, "mean_from_the_stack_with_no_layer": -0.124}, "r2SCAN": {"vacuum_step_hafnia_less_silica_eV": -1.591, "slab_gap_eV": 3.996, "highest_filled_state_shares": {"O": 0.95, "Si": 0.0, "Hf": 0.04, "Mg": 0.0, "Dy": 0.0}, "lowest_empty_state_shares": {"O": 0.4, "Si": 0.0, "Hf": 0.6, "Mg": 0.0, "Dy": 0.0}, "threshold_shift_V": 0.168, "largest_force_left_eV_per_angstrom": 0.262, "dopants": {"Dy": {"effective_coordination_number": 5.39, "oxygen_bond_angstrom": 2.279, "share_of_its_oxygens_on_Si": 0.75, "share_of_its_oxygens_on_Hf": 0.4}, "Mg": {"effective_coordination_number": 4.2, "oxygen_bond_angstrom": 2.02, "share_of_its_oxygens_on_Si": 0.75, "share_of_its_oxygens_on_Hf": 0.31}}, "Si_O_Si_bridges": 37, "oxygens_on_one_Si": 22, "O_O_bonds": 0}, "structure_from_the_learned_potentials": {"cell_angstrom": [10.5, 10.5, 28.0], "elements": "O O Si O O O O O O Si Si O Si Si Si O O O Si O O O Si O O O Si Si O O Si O O O Si O Si O O Si O O O O O Si O Si O Si Si O O Si Si Si O O O O O Si O O O O Si Si O O O O Hf Hf O Hf O O Hf O Hf O O Hf Hf O Hf O Hf O O O O O O Hf O O O O O Hf O Hf O O Hf Hf O O Hf O O O O O O O O O Hf O O O O Hf O O Hf Hf Hf O O Hf O Hf Hf O O O O O Hf O O O O Mg Mg Mg Dy O O O O Dy Mg O O Dy O Dy", "tags": "100001000111110101000100000111101001000111011101100111001001000100101010111212121111222121222211111122111121212122212122121122121111222222221122111111111111111111", "positions_angstrom": [[5.502, 4.26, 10.048], [2.27, 1.735, 8.216], [4.449, 5.534, 6.018], [8.019, 7.15, 5.026], [8.524, 3.012, 6.25], [1.651, 7.263, 10.457], [5.318, 6.712, 5.278], [0.569, 9.319, 8.466], [6.514, 10.289, 7.516], [2.848, 0.751, 9.401], [6.156, 6.524, 13.103], [4.08, 9.382, 11.538], [7.345, 6.33, 16.067], [4.773, 10.012, 15.553], [6.81, 8.898, 8.334], [10.147, 9.238, 12.162], [5.598, 1.404, 5.653], [8.333, 9.047, 8.949], [6.651, 0.181, 5.918], [6.735, 7.722, 7.224], [9.37, 0.597, 7.67], [1.676, 0.597, 10.526], [8.494, 4.187, 7.363], [1.124, 5.967, 8.141], [9.398, 8.479, 6.717], [2.342, 7.92, 6.995], [1.857, 1.486, 6.628], [9.636, 3.84, 10.021], [3.983, 1.563, 10.178], [1.822, 7.592, 13.251], [7.262, 2.539, 13.65], [7.057, 4.287, 8.063], [8.04, 7.578, 16.901], [2.818, 5.676, 5.924], [5.484, 4.293, 8.408], [3.162, 9.829, 15.385], [4.62, 2.615, 6.151], [8.17, 0.663, 5.481], [8.886, 5.684, 6.947], [5.642, 9.053, 11.199], [6.873, 6.294, 19.297], [5.885, 8.593, 9.645], [1.88, 10.378, 6.396], [6.424, 10.4, 11.6], [0.034, 2.738, 10.784], [1.238, 5.868, 9.796], [4.791, 5.529, 7.614], [5.906, 2.188, 16.381], [0.433, 2.925, 13.777], [1.972, 9.331, 7.63], [1.638, 6.504, 6.675], [2.271, 4.833, 10.547], [8.252, 3.707, 14.054], [6.67, 4.123, 11.192], [9.27, 1.555, 6.346], [6.573, 7.714, 5.604], [10.229, 5.342, 10.227], [0.367, 1.914, 6.069], [4.869, 4.063, 5.419], [6.299, 2.912, 12.287], [4.868, 2.918, 7.752], [9.285, 6.987, 6.064], [3.149, 9.836, 8.622], [8.116, 3.744, 10.606], [9.59, 3.572, 8.391], [6.321, 9.27, 5.131], [2.079, 3.098, 13.789], [9.541, 9.507, 7.973], [2.852, 2.609, 12.453], [3.066, 2.214, 5.831], [6.78, 5.495, 12.016], [0.346, 6.641, 5.673], [4.597, 3.971, 18.978], [8.241, 4.783, 18.762], [3.276, 8.813, 18.389], [3.072, 0.916, 21.437], [8.109, 1.204, 13.331], [8.322, 10.007, 20.958], [8.242, 1.424, 18.636], [6.571, 7.602, 22.971], [9.39, 9.416, 16.381], [0.652, 8.818, 15.338], [5.849, 6.004, 16.614], [4.857, 10.204, 18.824], [10.072, 6.163, 21.448], [3.068, 4.789, 22.922], [8.326, 3.498, 22.545], [7.102, 6.521, 14.449], [4.824, 8.75, 22.542], [9.476, 6.386, 19.218], [1.324, 7.279, 21.156], [4.821, 2.034, 21.151], [4.823, 7.281, 21.153], [3.07, 10.039, 22.905], [4.634, 6.079, 13.442], [8.061, 7.982, 18.948], [2.663, 2.248, 15.047], [10.305, 0.903, 19.28], [4.944, 3.377, 16.938], [8.326, 5.065, 16.532], [10.071, 7.601, 22.971], [3.072, 6.162, 21.448], [0.546, 3.647, 16.596], [1.489, 0.568, 15.293], [1.619, 0.871, 17.401], [2.74, 3.282, 18.818], [6.571, 6.166, 21.445], [1.47, 9.916, 18.81], [10.076, 2.349, 22.965], [6.645, 3.586, 19.05], [8.322, 8.753, 22.543], [0.067, 8.819, 18.0], [8.327, 4.758, 20.965], [1.326, 2.033, 21.146], [1.318, 10.005, 20.958], [3.941, 5.804, 18.844], [6.574, 10.045, 22.914], [2.408, 4.678, 13.978], [4.828, 10.006, 20.959], [10.077, 4.791, 22.922], [4.586, 7.318, 17.703], [3.072, 2.346, 22.971], [6.431, 0.892, 19.363], [9.462, 3.171, 18.71], [4.818, 4.755, 20.966], [4.822, 3.498, 22.546], [7.405, 2.001, 16.913], [6.573, 4.792, 22.916], [0.974, 2.634, 18.231], [9.851, 4.287, 15.099], [10.264, 7.968, 13.726], [3.286, 6.697, 16.237], [8.321, 7.282, 21.154], [10.074, 0.914, 21.438], [6.572, 2.352, 22.967], [1.322, 8.749, 22.543], [6.572, 0.916, 21.44], [3.075, 7.599, 22.974], [10.072, 10.043, 22.913], [8.324, 2.033, 21.152], [1.443, 0.297, 13.329], [3.174, 0.652, 19.42], [1.325, 3.498, 22.544], [1.322, 4.754, 20.963], [8.624, 8.912, 14.529], [5.299, 8.729, 16.319], [5.071, 0.751, 16.705], [2.442, 7.991, 15.108], [7.26, 9.864, 13.395], [2.681, 5.933, 12.417], [10.208, 1.097, 12.349], [10.083, 6.054, 14.343], [5.46, 10.385, 14.157], [10.026, 0.676, 15.796], [6.014, 2.476, 14.755], [1.82, 9.089, 11.519], [2.078, 2.888, 10.687], [8.25, 9.984, 17.995], [6.011, 8.557, 18.864], [4.109, 4.955, 15.398], [6.258, 7.997, 12.363], [4.568, 1.09, 12.238]]}, "structure_after_r2SCAN": {"cell_angstrom": [10.5, 10.5, 28.0], "elements": "O O Si O O O O O O Si Si O Si Si Si O O O Si O O O Si O O O Si Si O O Si O O O Si O Si O O Si O O O O O Si O Si O Si Si O O Si Si Si O O O O O Si O O O O Si Si O O O O Hf Hf O Hf O O Hf O Hf O O Hf Hf O Hf O Hf O O O O O O Hf O O O O O Hf O Hf O O Hf Hf O O Hf O O O O O O O O O Hf O O O O Hf O O Hf Hf Hf O O Hf O Hf Hf O O O O O Hf O O O O Mg Mg Mg Dy O O O O Dy Mg O O Dy O Dy", "tags": "100001000111110101000100000111101001000111011101100111001001000100101010111212121111222121222211111122111121212122212122121122121111222222221122111111111111111111", "positions_angstrom": [[5.418, 4.356, 10.011], [2.27, 1.735, 8.216], [4.449, 5.534, 6.018], [8.019, 7.15, 5.026], [8.524, 3.012, 6.25], [1.677, 7.162, 10.571], [5.318, 6.712, 5.278], [0.569, 9.319, 8.466], [6.514, 10.289, 7.516], [2.997, 0.791, 9.346], [6.14, 6.659, 12.902], [3.979, 9.397, 11.464], [7.327, 6.583, 15.795], [4.596, 10.297, 15.463], [6.81, 8.898, 8.334], [10.099, 9.376, 12.099], [5.598, 1.404, 5.653], [8.333, 9.045, 8.954], [6.651, 0.181, 5.918], [6.735, 7.722, 7.224], [9.37, 0.597, 7.67], [1.869, 0.746, 10.514], [8.494, 4.187, 7.363], [1.124, 5.967, 8.141], [9.398, 8.479, 6.717], [2.342, 7.92, 6.995], [1.857, 1.486, 6.628], [9.577, 3.838, 10.021], [4.251, 1.482, 10.011], [1.736, 7.835, 13.218], [7.102, 2.648, 13.475], [7.057, 4.287, 8.063], [7.925, 7.858, 16.64], [2.818, 5.676, 5.924], [5.484, 4.293, 8.408], [2.989, 10.131, 15.334], [4.62, 2.615, 6.151], [8.17, 0.663, 5.481], [8.886, 5.684, 6.947], [5.535, 9.154, 11.082], [6.548, 6.528, 18.884], [5.816, 8.606, 9.574], [1.88, 10.378, 6.396], [6.286, 10.514, 11.46], [-0.117, 2.683, 10.808], [1.222, 5.821, 9.775], [4.791, 5.529, 7.614], [5.734, 2.496, 16.109], [0.483, 3.063, 13.628], [1.972, 9.331, 7.63], [1.638, 6.504, 6.675], [2.245, 4.722, 10.341], [8.175, 3.764, 13.845], [6.613, 4.216, 11.094], [9.27, 1.555, 6.346], [6.573, 7.714, 5.604], [10.205, 5.329, 10.231], [0.367, 1.914, 6.069], [4.869, 4.063, 5.419], [6.181, 3.012, 12.126], [4.868, 2.918, 7.752], [9.285, 6.987, 6.064], [3.149, 9.836, 8.622], [8.046, 3.796, 10.536], [9.59, 3.572, 8.391], [6.321, 9.27, 5.131], [2.106, 3.385, 13.552], [9.541, 9.507, 7.973], [2.866, 2.811, 12.261], [3.066, 2.214, 5.831], [6.773, 5.618, 11.851], [0.346, 6.641, 5.673], [4.384, 4.024, 18.715], [8.004, 5.054, 18.444], [3.075, 8.836, 18.33], [2.783, 1.161, 21.081], [7.864, 1.265, 13.234], [8.033, 10.252, 20.602], [7.935, 1.799, 18.379], [6.281, 7.847, 22.616], [9.269, 9.787, 16.073], [0.451, 8.837, 15.366], [5.814, 6.291, 16.29], [4.644, 10.357, 18.457], [9.782, 6.408, 21.092], [2.779, 5.034, 22.566], [8.036, 3.744, 22.189], [7.154, 6.72, 14.184], [4.534, 8.995, 22.187], [9.254, 6.598, 18.952], [1.034, 7.524, 20.8], [4.531, 2.279, 20.796], [4.533, 7.526, 20.798], [2.78, 10.285, 22.549], [4.622, 6.259, 13.259], [8.026, 8.376, 18.638], [2.734, 2.612, 14.854], [9.942, 1.207, 19.003], [4.815, 3.702, 16.678], [8.27, 5.307, 16.267], [9.781, 7.846, 22.615], [2.783, 6.408, 21.093], [0.384, 3.571, 16.346], [1.47, 1.032, 15.074], [1.178, 0.869, 17.142], [2.525, 3.383, 18.578], [6.282, 6.411, 21.09], [1.323, 9.902, 18.549], [9.786, 2.594, 22.609], [6.5, 3.702, 18.789], [8.033, 8.998, 22.187], [-0.418, 9.022, 18.044], [8.038, 5.003, 20.61], [1.037, 2.278, 20.79], [1.028, 10.25, 20.602], [3.774, 5.842, 18.42], [6.285, 10.29, 22.559], [2.335, 4.968, 13.733], [4.538, 10.251, 20.603], [9.787, 5.036, 22.567], [4.719, 7.409, 17.673], [2.783, 2.591, 22.616], [6.116, 1.14, 19.023], [9.266, 3.5, 18.438], [4.528, 5.0, 20.61], [4.532, 3.744, 22.191], [7.257, 2.356, 16.574], [6.283, 5.037, 22.561], [0.718, 2.719, 18.093], [9.748, 4.382, 14.881], [10.199, 8.067, 13.651], [3.351, 7.048, 16.07], [8.031, 7.527, 20.798], [9.785, 1.159, 21.083], [6.283, 2.597, 22.612], [1.033, 8.994, 22.187], [6.283, 1.161, 21.084], [2.785, 7.844, 22.618], [9.782, 10.288, 22.558], [8.034, 2.278, 20.796], [1.521, 0.413, 13.2], [2.882, 0.805, 19.048], [1.035, 3.743, 22.188], [1.033, 4.999, 20.607], [8.515, 9.099, 14.348], [5.068, 9.194, 16.515], [4.859, 1.126, 16.469], [2.319, 8.28, 15.067], [7.084, 9.931, 13.232], [2.62, 6.226, 12.232], [10.029, 1.146, 12.535], [10.031, 6.126, 14.112], [5.317, 10.438, 14.058], [9.943, 0.884, 15.048], [5.797, 2.676, 14.489], [1.714, 9.214, 11.416], [1.872, 2.839, 10.575], [8.013, 10.405, 17.555], [5.974, 8.861, 18.782], [3.99, 5.278, 15.21], [6.242, 8.138, 12.214], [4.426, 1.177, 12.126]]}, "notes_on_the_results": {"known_limit": "Where our DFT code holds a lanthanide's 4f shell in the core, it uses pslibrary's PAW files with an added f projector. That projector was set by agreement with VASP, so a repeat in VASP isn't wholly independent. "}, "run_times": ["melt and quench of 2 cells with the learned potential PET-MAD, 64 runs (162 atoms): 2,444 to 7,464 s each on 4 vCPUs (AMD EPYC, Intel Xeon).", "r²SCAN relaxation in our DFT code, 128 runs (162 atoms): 111 to 1,557 s each on 16 vCPUs (AMD EPYC, Intel Xeon).", "HSE06 single point in our DFT code, 4 runs (162 atoms): 434 to 1,188 s each on 16 vCPUs (AMD EPYC, Intel Xeon)."]}